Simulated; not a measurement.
{"formula": "Ba2Ti6O11N2", "space_group": "Cm", "property": "electric field gradients and quadrupole couplings", "method": {"name": "r²SCAN", "program": "dft", "known_error": "In our tests on 74 crystals, 83 quadrupole couplings of various elements lay typically 10% from the measured ones, and within 25% four times in five, though small ones can be far off."}, "notes": ["The gradients are for atoms at rest. Vzz is the tensor's principal value of largest size. A coupling is the size of eQVzz/h, for the isotope's tabulated quadrupole moment Q (Stone, IAEA, INDC(NDS)-0833, 2021). A site's number counts its element's sites in the structure's order.", "The remaining notes are on the crystal's structure and ground state.", "The gap in r²SCAN is typically 20 to 30% too narrow, by our tests."], "caution": "Some of these results are doubtful; see the notes after them.", "structure": {"cell": {"a": 15.221, "b": 3.918, "c": 9.153, "beta": 98.54}, "sites": [["Ba", "2a", 0, 0, 0], ["Ba", "2a", 0.1007, 0, 0.5428], ["Ti", "2a", 0.3035, 0, 0.9874], ["Ti", "2a", 0.3852, 0, 0.3248], ["Ti", "2a", 0.4328, 0, 0.6761], ["Ti", "2a", 0.6764, 0, 0.8675], ["Ti", "2a", 0.7252, 0, 0.1939], ["Ti", "2a", 0.7892, 0, 0.532], ["O", "2a", 0.2544, 0, 0.1976], ["O", "2a", 0.3127, 0, 0.5251], ["O", "2a", 0.3874, 0, 0.8526], ["O", "2a", 0.427, 0, 0.1545], ["O", "2a", 0.4799, 0, 0.4708], ["O", "2a", 0.5491, 0, 0.7625], ["O", "2a", 0.6231, 0, 0.0645], ["O", "2a", 0.687, 0, 0.3836], ["O", "2a", 0.7191, 0, 0.6717], ["O", "2a", 0.8534, 0, 0.3375], ["O", "2a", 0.9146, 0, 0.6504], ["N", "2a", 0.19, 0, 0.8693], ["N", "2a", 0.79, 0, 0.0114]], "relaxed_in": "r²SCAN", "starting_structure": "a calculated one from the Materials Project"}, "values": {"sites": {"Ba1": {"Vzz_1e21_V_per_m2": 12.8, "asymmetry": 0.45, "isotope": "137Ba", "quadrupole_coupling_size_MHz": 73.1, "highest_NQR_line_MHz": 37.8}, "Ba2": {"Vzz_1e21_V_per_m2": 10.6, "asymmetry": 0.4, "isotope": "137Ba", "quadrupole_coupling_size_MHz": 60.5, "highest_NQR_line_MHz": 31.1}, "Ti1": {"Vzz_1e21_V_per_m2": 4.58, "asymmetry": 0.91, "isotope": "49Ti", "quadrupole_coupling_size_MHz": 27.4, "highest_NQR_line_MHz": 5.34}, "Ti2": {"Vzz_1e21_V_per_m2": -5.5, "asymmetry": 0.2, "isotope": "49Ti", "quadrupole_coupling_size_MHz": 32.8, "highest_NQR_line_MHz": 7.01}, "Ti3": {"Vzz_1e21_V_per_m2": 1.91, "asymmetry": 0.29, "isotope": "49Ti", "quadrupole_coupling_size_MHz": 11.4, "highest_NQR_line_MHz": 2.42}, "Ti4": {"Vzz_1e21_V_per_m2": -5.98, "asymmetry": 0.85, "isotope": "49Ti", "quadrupole_coupling_size_MHz": 35.7, "highest_NQR_line_MHz": 7.07}, "Ti5": {"Vzz_1e21_V_per_m2": -4.8, "asymmetry": 0.64, "isotope": "49Ti", "quadrupole_coupling_size_MHz": 28.7, "highest_NQR_line_MHz": 5.87}, "Ti6": {"Vzz_1e21_V_per_m2": -3.25, "asymmetry": 0.68, "isotope": "49Ti", "quadrupole_coupling_size_MHz": 19.4, "highest_NQR_line_MHz": 3.96}, "O1": {"Vzz_1e21_V_per_m2": 2.0, "asymmetry": 0.38, "isotope": "17O", "quadrupole_coupling_size_MHz": 1.24, "highest_NQR_line_MHz": 0.361}, "O2": {"Vzz_1e21_V_per_m2": 2.17, "asymmetry": 0.67, "isotope": "17O", "quadrupole_coupling_size_MHz": 1.34, "highest_NQR_line_MHz": 0.375}, "O3": {"Vzz_1e21_V_per_m2": 1.56, "asymmetry": 0.17, "isotope": "17O", "quadrupole_coupling_size_MHz": 0.964, "highest_NQR_line_MHz": 0.288}, "O4": {"Vzz_1e21_V_per_m2": -1.54, "asymmetry": 0.45, "isotope": "17O", "quadrupole_coupling_size_MHz": 0.956, "highest_NQR_line_MHz": 0.277}, "O5": {"Vzz_1e21_V_per_m2": -0.97, "asymmetry": 0.65, "isotope": "17O", "quadrupole_coupling_size_MHz": 0.601, "highest_NQR_line_MHz": 0.168}, "O6": {"Vzz_1e21_V_per_m2": -1.76, "asymmetry": 0.03, "isotope": "17O", "quadrupole_coupling_size_MHz": 1.09, "highest_NQR_line_MHz": 0.327}, "O7": {"Vzz_1e21_V_per_m2": 1.33, "asymmetry": 0.67, "isotope": "17O", "quadrupole_coupling_size_MHz": 0.821, "highest_NQR_line_MHz": 0.229}, "O8": {"Vzz_1e21_V_per_m2": -1.27, "asymmetry": 0.54, "isotope": "17O", "quadrupole_coupling_size_MHz": 0.785, "highest_NQR_line_MHz": 0.224}, "O9": {"Vzz_1e21_V_per_m2": 1.1, "asymmetry": 0.25, "isotope": "17O", "quadrupole_coupling_size_MHz": 0.68, "highest_NQR_line_MHz": 0.201}, "O10": {"Vzz_1e21_V_per_m2": 3.03, "asymmetry": 0.19, "isotope": "17O", "quadrupole_coupling_size_MHz": 1.87, "highest_NQR_line_MHz": 0.558}, "O11": {"Vzz_1e21_V_per_m2": -3.33, "asymmetry": 0.68, "isotope": "17O", "quadrupole_coupling_size_MHz": 2.06, "highest_NQR_line_MHz": 0.576}, "N1": {"Vzz_1e21_V_per_m2": 1.11, "asymmetry": 0.11, "Vzz_axis": "at 85° to its shortest bond (to Ti)", "isotope": "14N", "quadrupole_coupling_size_MHz": 0.549, "highest_NQR_line_MHz": 0.427}, "N2": {"Vzz_1e21_V_per_m2": 0.56, "asymmetry": 0.85, "Vzz_axis": "towards a neighbouring Ti", "isotope": "14N", "quadrupole_coupling_size_MHz": 0.277, "highest_NQR_line_MHz": 0.267}}}, "ground_state": {"method": "r²SCAN", "program": "dft", "energy_above_hull_meV_per_atom": 17, "magnetic_order": "none"}, "notes_on_the_results": {"notes": ["By Löwdin's projections, N1's p orbital along the axis of Vzz holds 1.37 electrons, and the two across it 1.38 each on average; N2's p orbital along the axis of Vzz holds 1.39 electrons, and the two across it 1.41 each on average. These counts move charge from anions to cations, so they compare only between sites with like neighbours, and to about 0.03 electron. In our tests an imbalance of under 0.2 electron followed the gradient poorly.", "Where the asymmetry is near 1, Vzz's sign and axis say little."]}, "run_times": {"this_property": ["r²SCAN single point with electric field gradients (21 atoms, 144 k-points): 11 s on 16 vCPUs (AMD EPYC).", "r²SCAN single point (21 atoms, 144 k-points): 23 s on 16 vCPUs (AMD EPYC).", "Together these used 9.1 vCPU-minutes."]}}